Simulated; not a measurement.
{"formula": "Ca2Fe3O8", "space_group": "P-1", "property": "surface energy and band edges", "of": {"face": "(-1 1 1)", "termination": "O, with O at 0.18 Å and O at 0.58 Å beneath it as cut"}, "method": {"name": "r²SCAN+U (U = 2.5 eV on Fe) on a slab, with HSE06 for the band edges that are marked so", "program": "dft", "known_error": "Magnets with a gap are untested, and on ten faces of other crystals ionisation energies were on average 0.8 eV too low in r²SCAN and 0.4 eV off in HSE06, and up to 1.7 and 1.1 too low. No slab in those tests had a U."}, "notes": ["The slab was started in the crystal's magnetic order, and no other was tried at the face.", "The moments are sizes, for each element's outermost atoms, however deep those lie. Each is within a sphere whose radius is about 0.4 of its atom's shortest bond, so a change in that bond at the face changes the value by that alone.", "The cut breaks 7.7 Ca–O (2.30 to 2.42 Å) and 3.9 Fe–O (2.10 Å) bonds per nm², for the two new faces together.", "In the slab's middle, the orbitals that have a U started from the crystal's own filling. Near its faces they went on from a thinner slab's, which had started from that too. The free atoms were slightly shaken. The outer ions' other fillings weren't searched, and one may lie lower.", "The slab is bare and stoichiometric. A learned potential (PET-OMat) chose its cut and starting positions, from which r²SCAN+U relaxed it, with its middle held. A reconstruction may have been missed.", "The remaining notes are on the crystal's structure and ground state.", "In our tests on oxides, the gap in r²SCAN with a U missed measured ones by 0.5 eV on average, and was about as often too wide as too narrow.", "r²SCAN+U can choose the wrong magnetic order, or give one to a crystal that really has none."], "caution": "Some of these results are doubtful; see the notes after them.", "values": {"surface_energy_J_per_m2": 0.6, "ionisation_energy_eV": 6.57, "electron_affinity_eV": 5.57, "ionisation_energy_hse06_eV": 7.31, "electron_affinity_hse06_eV": 5.2, "gap_at_face_eV": 1.0, "tensile_surface_stress_averaged_over_directions_N_per_m": 1.2, "outer_atoms_move_out_from_slab_middle_A": {"O": -0.02}, "moment_within_spheres_of_topmost_atoms_μB": {"Fe": 3.08}, "their_moment_within_spheres_in_the_crystal_μB": {"Fe": 3.15}}, "structure": {"cell": {"a": 4.946, "b": 6.237, "c": 6.28, "alpha": 118.71, "beta": 107.32, "gamma": 93.69}, "sites": [["Ca", "2i", 0.1603, 0.7292, 0.4462], ["Fe", "1a", 0, 0, 0], ["Fe", "2i", 0.4898, 0.288, 0.0242], ["O", "2i", 0.0971, 0.1014, 0.7905], ["O", "2i", 0.1312, 0.6707, 0.7983], ["O", "2i", 0.3872, 0.1674, 0.2171], ["O", "2i", 0.4591, 0.6433, 0.211]], "relaxed_in": "r²SCAN+U (U = 2.5 eV on Fe)", "starting_structure": "a calculated one from the Materials Project", "slab": {"atoms": 156, "thickness_A": 18.3, "surface_cell": {"a": 6.74, "b": 15.41, "gamma": 83.8}}}, "ground_state": {"method": "r²SCAN+U", "program": "dft", "energy_above_hull_meV_per_atom": 40, "magnetic_order": "antiferromagnetic"}, "notes_on_the_results": {"notes": ["In HSE06 the crystal and the slab may have their open shells in different states, so its band edges are less sure."]}, "run_times": {"this_property": ["The learned potential PET-OMat, first guess at the structure, which DFT may not use (26 atoms): 11 s on 4 vCPUs (AMD EPYC).", "The learned potential PET-OMat, screening and relaxations of candidate slabs, 4 runs: from 42 s (at most 96 atoms, 1 face) to 7.6 min (at most 200 atoms, 7 faces) on 16 vCPUs (AMD EPYC), summing to 17 min.", "r²SCAN+U relaxation in a fixed cell, 10 runs (spin-polarised): from 38 s (26 atoms, 48 k-points, 6 steps) to 10 min (104 atoms, 6 k-points, cell with vacuum, 7 steps) on 16 vCPUs, summing to 31 min.", "r²SCAN+U single point, 13 runs (spin-polarised): from 15 s (26 atoms, 48 k-points) to 4.2 min (156 atoms, 6 k-points, cell with vacuum) on 16 vCPUs, summing to 16 min.", "r²SCAN+U single point with band energies, 4 runs (spin-polarised): from 9 s (26 atoms, 30 k-points, bands at 1 k-point) to 14 min (156 atoms, 6 k-points, bands at 17 k-points, cell with vacuum) on 16 vCPUs, summing to 22 min.", "HSE06 single point with band energies (26 atoms, 30 k-points, bands at 5 k-points, spin-polarised): 59 s on 16 vCPUs (AMD EPYC).", "HSE06 single point (104 atoms, 2 k-points, spin-polarised, cell with vacuum): 81 min on 32 vCPUs (AMD EPYC).", "HSE06 single point, 2 runs (spin-polarised, cell with vacuum): 51 min (26 atoms, 12 k-points) and 2.1 h (52 atoms, 6 k-points) on 16 vCPUs (AMD EPYC).", "Together these used 113 vCPU-hours.", "These runs were for 3 cuts of its faces together."]}}